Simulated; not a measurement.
{"film": "amorphous Y₂O₃", "guest": "Re", "method": "Plane-wave PAW DFT in our DFT code, at Γ, in fixed periodic cells with one added atom of the guest. Many starts were proposed by a learned potential, and r²SCAN found every structure here, with a cutoff of 330 eV, coarse grids and a held total spin. Energies are single points at those structures, with a free spin and the program's search for lower electronic states, in r²SCAN, r²SCAN+rVV10 and PBEsol at 570 eV, and in HSE06 and DD-PBE0 at 510 eV. (The cutoffs are smooth, and the program's warnings quote their upper ends, 10% higher.) Another method may prefer another site, spin or path than r²SCAN's. DD-PBE0 is PBE0 with 1/ε∞ of exact exchange, here 0.26. A full shell with a wide gap was tested for a magnetic state only in r²SCAN. There is no spin–orbit coupling, and no thermal or zero-point term. A cell's highest filled and lowest empty Kohn–Sham levels are given where they lie at the guest, shifted for its images, which can put them outside the gap.", "cells": "The film is modelled by 6 periodic cells, with no surface, which were chosen from 12 for a low energy and a wide gap. First the learned potential PET-MAD-S 1.6 quenched them from the melt at a median rate of about 600 K/ps, with springs to keep hot anions from pairing. r²SCAN, in an earlier build of our DFT code, then aged each by keeping whichever of over 100 local disturbances lowered it, and r²SCAN+rVV10 relaxed it to zero stress. This record uses 1 of them. Cell 1 is left out, as its film partly crystallised during the searches.", "check_against_measurements": "We found no measured energy of solution or charge level to check these against. Ten ions' bonds in silica, two silicate glasses and As₂Se₃ were a mean of 3.7% from those in X-ray absorption, and mostly too long, which missed our mark of 3%. The measured ions have compensating charges nearby, which these lack, and six are in a glass of another composition.", "known_errors": "Cells scatter by a median 0.14 eV, and in 10 trials another seed's first search moved the stablest energy by a mean of 0.15 eV (each about 6% of a typical one), and at worst by 0.65 eV. In cells four times as large, 9 energies at charge +1 moved by a mean of 0.02 eV (about 1%), 16 at +2 by 0.10 eV (2%), and 10 at higher charges by 0.25 eV (5%), and at worst by 0.53 eV. About a tenth of charged sites have a potential that is centred away from the guest, and can be further off. VASP's r²SCAN, at the same structures, differed from 21 energies of solution by a mean of 0.04 eV (1.5%). A search twice as hard found a site over 0.1 eV lower for 16 of 81 charges, and ended that much higher for 3. Real films have rarer and deeper sites, and other defects, than a few small cells do, and their density may differ.", "film_alone": {"atoms_in_a_cell": {"O": 63, "Y": 42}, "density_g_per_cm3": 5.19, "r²SCAN_permittivity_at_Γ_as_a_median_of_three_cells": {"static": 17.87, "optical": 3.85}, "gap_at_Γ_eV": {"r²SCAN": 4.22, "r²SCAN+rVV10": 4.15, "PBEsol": 3.64, "HSE06": 5.21, "DD-PBE0": 6.03}}, "definitions": "An energy of solution is that of moving one atom from its own crystal (hcp Re, relaxed in each semilocal method on a dense mesh), or from the vacuum, to the lowest site found in a cell. Any electrons go to or from the middle of that method's gap. A real contact sets another Fermi level, and each eV higher adds the charge × 1 eV, so a negative energy needn't mean that the metal dissolves. A charge is the whole cell's, and needn't be the guest's oxidation state. Its images are corrected by Kumagai and Oba's scheme. Charges from 0 to +6 were tried. A learned potential relaxed over 100 starts in a cell, in its voids and its bonds, and at each charge r²SCAN relaxed the lowest few and some others. The guest replaces no atom, so a slow reaction with the film could end lower. A charge has values only if r²SCAN leaves no loose electron, hole or spin in the film in at least half of the cells, though the film's own bonds may take up or give a pair of electrons. A level under 0 or over the gap lies in a band. Two of the film's atoms count as bonded up to 0.33 Å over their covalent radii's sum, unless both are Si, Ge, B or P and they share two or more N, O or C neighbours. A bond is listed as broken or made only if their distance also changes by over 0.5 Å, and a metal's contacts with metals, Si or Ge aren't listed.", "stablest_charge_at_mid-gap": {"r²SCAN": "+2", "r²SCAN+rVV10": "+2", "PBEsol": "+3", "HSE06": "+3", "DD-PBE0": "+3"}, "its_mean_energy_of_solution_eV": {"from_its_crystal": {"r²SCAN": 2.6, "r²SCAN+rVV10": 2.47, "PBEsol": 2.63}, "from_the_free_atom": {"r²SCAN": -4.9, "r²SCAN+rVV10": -5.49, "PBEsol": -6.16, "HSE06": -4.92, "DD-PBE0": -5.01}}, "references'_moments_μB": {"the_free_atom": 5.0}, "mean_charge_levels_over_the_valence_edge_eV": {"r²SCAN": {"+6/+5": 0.83, "+5/+4": 1.1, "+4/+3": 1.7, "+3/+2": 2.01, "+2/+1": 2.89, "+1/0": 3.27}, "r²SCAN+rVV10": {"+6/+5": 0.81, "+5/+4": 1.08, "+4/+3": 1.69, "+3/+2": 1.99, "+2/+1": 2.88, "+1/0": 3.24}, "PBEsol": {"+6/+4": 0.9, "+4/+3": 1.68, "+3/+2": 1.9, "+2/+1": 2.44, "+1/0": 3.01}, "HSE06": {"+6/+5": 1.46, "+5/+4": 1.77, "+4/+3": 2.4, "+3/+2": 2.68, "+2/+1": 3.71, "+1/0": 4.23}, "DD-PBE0": {"+6/+5": 1.88, "+5/+4": 2.2, "+4/+3": 2.83, "+3/+2": 3.12, "+2/+1": 4.17, "+1/0": 4.69}}, "methods_agree_on": {"the_stablest_charge": false, "the_sign_from_its_crystal": true, "the_sign_from_the_free_atom": true}, "by_charge": {"0": {"mean_from_its_crystal_eV": {"r²SCAN": 4.54, "r²SCAN+rVV10": 4.43, "PBEsol": 4.52}, "mean_from_the_free_atom_eV": {"r²SCAN": -2.96, "r²SCAN+rVV10": -3.53, "PBEsol": -4.27, "HSE06": -2.12, "DD-PBE0": -2.08}, "r²SCAN_lowest_sites": {"cell 2": {"from_its_crystal_eV": 4.54, "film's_bonds_changed": {"broken": {"Y–O": 2}, "made": {"Y–O": 1}}, "neighbours_Å": "O 2.04, O 2.17, O 2.17, O 2.31, Y 2.69, Y 2.89", "guest's_Bader_charge_e": 0.26, "cell's_moment_μB": 1.0, "guest's_Hirshfeld_moment_μB": 0.81, "highest_filled_level": {"over_the_film's_valence_edge_eV": 2.5, "share_on_the_guest": 0.48}, "lowest_empty_level": {"over_the_film's_valence_edge_eV": 3.67, "share_on_the_guest": 0.54}, "atoms_within_3.6_Å_of_the_guest_xyz": "O -1.43 0.14 1.45; O 1.81 -0.16 -1.18; O 1.65 0.34 1.38; O -1.79 -0.94 -1.10; Y 0.15 -1.96 -1.83; Y 0.07 1.90 2.18; Y 2.50 -1.61 0.44; Y -2.36 -2.02 0.76; Y -2.14 0.98 -2.18; Y 0.98 1.12 -2.91; O 1.21 3.02 0.65; O 1.24 -3.21 -0.33; Y 2.97 1.79 -0.08; O -0.77 2.66 -2.18"}}}, "+1": {"mean_from_its_crystal_eV": {"r²SCAN": 3.38, "r²SCAN+rVV10": 3.27, "PBEsol": 3.33}, "mean_from_the_free_atom_eV": {"r²SCAN": -4.12, "r²SCAN+rVV10": -4.69, "PBEsol": -5.46, "HSE06": -3.74, "DD-PBE0": -3.76}, "r²SCAN_lowest_sites": {"cell 2": {"from_its_crystal_eV": 3.38, "charge_correction_in_that_eV": 0.07, "film's_bonds_changed": {"broken": {"Y–O": 11}, "made": {"Y–O": 10}}, "neighbours_Å": "O 1.98, O 2.05, O 2.12, O 2.17, Y 2.88", "guest's_Bader_charge_e": 0.68, "cell's_moment_μB": 2.0, "guest's_Hirshfeld_moment_μB": 1.49, "highest_filled_level": {"over_the_film's_valence_edge_eV": 2.42, "share_on_the_guest": 0.56}, "lowest_empty_level": {"over_the_film's_valence_edge_eV": 3.66, "share_on_the_guest": 0.51}, "atoms_within_3.6_Å_of_the_guest_xyz": "O -1.45 -1.12 -0.75; O 1.18 -1.44 0.87; O 1.05 1.39 1.21; O -0.96 1.45 -1.30; Y -2.73 0.89 0.06; Y -0.70 1.25 2.68; Y -0.05 3.05 -0.12; Y -0.49 -2.23 2.29; Y 2.95 -0.69 -1.25; O 1.69 -2.44 -1.74; O 0.34 -0.50 3.41; O 2.10 0.62 -2.78; Y 2.44 -0.50 2.53; Y -0.29 -2.28 -2.76"}}}, "+2": {"mean_from_its_crystal_eV": {"r²SCAN": 2.6, "r²SCAN+rVV10": 2.47, "PBEsol": 2.71}, "mean_from_the_free_atom_eV": {"r²SCAN": -4.9, "r²SCAN+rVV10": -5.49, "PBEsol": -6.08, "HSE06": -4.85, "DD-PBE0": -4.91}, "r²SCAN_lowest_sites": {"cell 2": {"from_its_crystal_eV": 2.6, "charge_correction_in_that_eV": 0.3, "film's_bonds_changed": {"broken": {"Y–O": 10}, "made": {"Y–O": 9}}, "neighbours_Å": "O 1.99, O 1.99, O 2.03, O 2.10, Y 3.31", "guest's_Bader_charge_e": 1.11, "cell's_moment_μB": 3.0, "guest's_Hirshfeld_moment_μB": 2.15, "highest_filled_level": {"over_the_film's_valence_edge_eV": 1.65, "share_on_the_guest": 0.56}, "lowest_empty_level": {"over_the_film's_valence_edge_eV": 3.21, "share_on_the_guest": 0.53}, "atoms_within_3.6_Å_of_the_guest_xyz": "O 1.02 -1.43 0.93; O -1.50 -1.12 -0.68; O -0.85 1.37 -1.23; O 0.92 1.42 1.25; Y -2.80 0.87 0.11; Y -0.08 3.10 -0.11; Y -0.82 1.40 2.84; Y -0.61 -2.23 2.35; Y 2.99 -0.66 -1.27; O 1.65 -2.39 -1.70; O 0.19 -0.44 3.42; Y 2.33 -0.48 2.58; O 2.07 0.65 -2.77; Y -0.33 -2.27 -2.74"}}}, "+3": {"mean_from_its_crystal_eV": {"r²SCAN": 2.71, "r²SCAN+rVV10": 2.55, "PBEsol": 2.63}, "mean_from_the_free_atom_eV": {"r²SCAN": -4.8, "r²SCAN+rVV10": -5.41, "PBEsol": -6.16, "HSE06": -4.92, "DD-PBE0": -5.01}, "r²SCAN_lowest_sites": {"cell 2": {"from_its_crystal_eV": 2.7, "charge_correction_in_that_eV": 0.75, "film's_bonds_changed": {"broken": {"Y–O": 7}, "made": {"Y–O": 7}}, "neighbours_Å": "O 1.92, O 1.96, O 2.00, O 2.12, O 2.26, Y 2.91", "guest's_Bader_charge_e": 1.58, "cell's_moment_μB": 2.0, "guest's_Hirshfeld_moment_μB": 1.4, "highest_filled_level": {"over_the_film's_valence_edge_eV": 1.54, "share_on_the_guest": 0.56}, "lowest_empty_level": {"over_the_film's_valence_edge_eV": 2.88, "share_on_the_guest": 0.49}, "atoms_within_3.6_Å_of_the_guest_xyz": "O -1.27 -0.14 1.44; O -0.37 1.39 -1.33; O 1.48 0.13 1.34; O 1.71 -0.30 -1.22; O -1.62 -1.01 -1.21; Y 0.13 1.88 2.21; Y 0.25 -2.16 -1.93; O 1.31 2.94 0.64; Y -2.36 -2.20 0.65; Y 2.97 -1.44 0.28; Y 1.15 0.87 -3.02; Y -2.15 0.80 -2.49; O 1.53 -3.04 -0.47"}}}, "+4": {"mean_from_its_crystal_eV": {"r²SCAN": 3.11, "r²SCAN+rVV10": 2.93, "PBEsol": 2.77}, "mean_from_the_free_atom_eV": {"r²SCAN": -4.39, "r²SCAN+rVV10": -5.03, "PBEsol": -6.02, "HSE06": -4.72, "DD-PBE0": -4.83}, "r²SCAN_lowest_sites": {"cell 2": {"from_its_crystal_eV": 3.11, "charge_correction_in_that_eV": 1.4, "film's_bonds_changed": {"broken": {"Y–O": 9}, "made": {"Y–O": 7}}, "neighbours_Å": "O 1.87, O 1.89, O 1.96, O 2.02, O 2.16", "guest's_Bader_charge_e": 1.96, "cell's_moment_μB": 1.0, "guest's_Hirshfeld_moment_μB": 0.7, "highest_filled_level": {"over_the_film's_valence_edge_eV": 0.88, "share_on_the_guest": 0.54}, "lowest_empty_level": {"over_the_film's_valence_edge_eV": 1.95, "share_on_the_guest": 0.56}, "atoms_within_3.6_Å_of_the_guest_xyz": "O -0.45 1.34 -1.22; O -1.24 -0.16 1.41; O 1.44 0.04 1.33; O 1.62 -0.37 -1.15; O -1.52 -1.03 -1.14; Y 0.12 1.85 2.25; Y 0.25 -2.26 -1.93; O 1.31 2.88 0.66; Y 1.14 0.79 -3.02; Y -2.39 -2.29 0.63; Y 3.00 -1.51 0.32; Y -2.19 0.72 -2.50; O 1.52 -3.07 -0.44"}}}, "+5": {"mean_from_its_crystal_eV": {"r²SCAN": 4.13, "r²SCAN+rVV10": 3.92, "PBEsol": 3.71}, "mean_from_the_free_atom_eV": {"r²SCAN": -3.38, "r²SCAN+rVV10": -4.03, "PBEsol": -5.07, "HSE06": -3.88, "DD-PBE0": -4.01}, "r²SCAN_lowest_sites": {"cell 2": {"from_its_crystal_eV": 4.13, "charge_correction_in_that_eV": 2.27, "film's_bonds_changed": {"broken": {"Y–O": 8}, "made": {"Y–O": 7}}, "neighbours_Å": "O 1.83, O 1.86, O 1.96, O 1.96, O 2.01", "guest's_Bader_charge_e": 2.36, "cell's_moment_μB": 2.0, "guest's_Hirshfeld_moment_μB": 1.31, "highest_filled_level": {"over_the_film's_valence_edge_eV": 0.26, "share_on_the_guest": 0.52}, "lowest_empty_level": {"over_the_film's_valence_edge_eV": 1.39, "share_on_the_guest": 0.52}, "atoms_within_3.6_Å_of_the_guest_xyz": "O -0.51 1.37 -1.10; O -1.21 -0.12 1.41; O 1.48 -0.54 -1.15; O 1.46 0.02 1.30; O -1.31 -1.09 -1.06; Y 0.14 1.84 2.32; O 1.30 2.80 0.69; Y 0.29 -2.42 -2.03; Y 1.16 0.70 -3.04; Y -2.20 0.63 -2.51; Y 3.01 -1.59 0.31; Y -2.41 -2.38 0.61; O 1.51 -3.15 -0.45"}}}, "+6": {"mean_from_its_crystal_eV": {"r²SCAN": 5.41, "r²SCAN+rVV10": 5.19, "PBEsol": 4.61}, "mean_from_the_free_atom_eV": {"r²SCAN": -2.09, "r²SCAN+rVV10": -2.77, "PBEsol": -4.18, "HSE06": -2.74, "DD-PBE0": -2.87}, "r²SCAN_lowest_sites": {"cell 2": {"from_its_crystal_eV": 5.41, "charge_correction_in_that_eV": 3.12, "film's_bonds_changed": {"broken": {"Y–O": 18}, "made": {"Y–O": 15}}, "neighbours_Å": "O 1.87, O 1.90, O 1.92, O 1.94, O 1.97, O 1.98", "guest's_Bader_charge_e": 2.75, "cell's_moment_μB": 1.0, "guest's_Hirshfeld_moment_μB": 0.69, "highest_filled_level": {"over_the_film's_valence_edge_eV": -0.01, "share_on_the_guest": 0.49}, "lowest_empty_level": {"over_the_film's_valence_edge_eV": 1.01, "share_on_the_guest": 0.48}, "atoms_within_3.6_Å_of_the_guest_xyz": "O 1.18 -0.56 1.34; O 0.54 -1.64 -0.79; O -1.68 -0.53 -0.77; O -1.07 0.32 1.59; O -0.65 1.75 -0.62; O 1.50 0.70 -1.09; Y -2.81 1.21 0.41; O 1.25 2.19 1.85; Y -0.69 -1.85 -2.66; Y 0.17 1.73 -2.89; Y -0.52 -1.46 3.00; Y 2.12 -2.59 0.76; Y 2.75 2.07 0.20"}}}}, "run_times": ["the guest's starting places, by geometry alone: 5 s on 4 vCPUs (AMD EPYC 9755).", "relaxations with a learned potential, and not DFT, 14 runs (106 atoms): 6 to 25 s each on one shared H100.", "relaxations at each charge, in r²SCAN at the searches' cutoff, in our DFT code (106 atoms): 429 s on one H100.", "single points in r²SCAN, then r²SCAN+rVV10, then PBEsol, with the search for lower states, in our DFT code, 8 runs (105 to 106 atoms): 120 to 752 s each on 8 vCPUs (AMD EPYC, AMD EPYC 9755).", "single points in HSE06, then DD-PBE0, with the search for lower states, in our DFT code (105 atoms): 14 s on one H200.", "relaxations of the film with the guest taken out, in r²SCAN at the searches' cutoff, in our DFT code (105 atoms): 1,209 s on 4 vCPUs (AMD EPYC 9755).", "single points in r²SCAN, with the search for lower states, in our DFT code (105 atoms): 272 s on 8 vCPUs (AMD EPYC 9755).", "single points in HSE06, then DD-PBE0, with the search for lower states, in our DFT code, 7 runs (106 atoms): 29 to 58 s each on one H100.", "the free atom in r²SCAN, in our DFT code (1 atoms): 25 s on 8 vCPUs (AMD EPYC).", "the free atom in r²SCAN+rVV10, in our DFT code (1 atoms): 38 s on 8 vCPUs (AMD EPYC).", "the free atom in PBEsol, in our DFT code (1 atoms): 18 s on 8 vCPUs (AMD EPYC).", "the free atom in HSE06, in our DFT code (1 atoms): 29 s on 8 vCPUs (AMD EPYC).", "the free atom in DD-PBE0, in our DFT code (1 atoms): 44 s on 8 vCPUs (AMD EPYC 9755).", "the guest's own crystal, relaxed in r²SCAN, in our DFT code (2 atoms): 18 s on 8 vCPUs (AMD EPYC).", "the guest's own crystal, relaxed in r²SCAN+rVV10, in our DFT code (2 atoms): 19 s on 8 vCPUs (AMD EPYC).", "the guest's own crystal, relaxed in PBEsol, in our DFT code (2 atoms): 13 s on 8 vCPUs (AMD EPYC)."]}